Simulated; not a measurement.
{"property": "core-level binding energies and their shifts (XPS)", "surface": "α-cristobalite SiO₂(101) with 2.4 OSiMe₃ and 2.4 OH per nm²", "species": "O (oxygen atom), after a reaction on the surface. It has become CH3O (with CH3 from the slab, bonded to the surface's Si). Within the slab 1 Si–C bond opened.", "structure_from": "r²SCAN+rVV10 in our DFT code relaxed it, after a search with a learned potential. That search was for the whole adsorbate and met this product on the way, so other products may lie lower, and the barrier to it wasn't calculated. In that functional it lies at -5.64 eV from the clean slab and the free adsorbate.", "series": ["Core levels of the products of the adsorption of single atoms on α-cristobalite SiO₂(101) with 2.4 OSiMe₃ and 2.4 OH per nm², changing the element", "Core levels of the products of the adsorption of OHx on α-cristobalite SiO₂(101) with 2.4 OSiMe₃ and 2.4 OH per nm², changing the number of H", "Core levels of the products of the adsorption of O on the metals, nitrides and oxides that meet in selective deposition, changing the surface", "Core levels of the products of the adsorption of O on α-cristobalite SiO₂(101), changing how the surface is ended"], "slab": "The slab was cut from the bulk crystal, with two sheets of tetrahedra. Its lowest layers are held at the bulk's places, and their cut bonds are capped with H. Its top was annealed with the learned potential PET-MAD-S 1.6, and r²SCAN+rVV10 then chose among several forms. SiMe₃ took the place of H in half of the silanols. Here its cell has 65 O, 36 Si, 48 H and 12 C in all, on 1.63 nm², which makes 0.61 of the added species per nm². The groups are crowded, and this is one of several ways to place them.", "definition": "A binding energy is the energy that takes one electron out of that atom's core shell, with the other electrons relaxed and the nuclei held, as in the main line of an X-ray photoelectron spectrum (XPS). It counts from the clean face's vacuum level, with the substrate's own lines held where they are on the clean face, as spectra are aligned in practice. A measured spectrum counts from the sample's Fermi level, and so lies several eV lower, so it's the distances between the lines here, the substrate's included, that compare with one. A shift is this line less the other, so that a positive one is a higher binding energy. Its initial-state part is the change in the depth of the shell's Kohn–Sham level without a hole, and its final-state part is the rest, which is negative where the hole is better screened. Satellites, multiplets and vibrations are left out.", "method": "Plane-wave PAW DFT in VASP 6.6.1, in r²SCAN, HSE06 and PBEsol, all on that one structure, with a cutoff of 450 eV, real-space projectors, Gaussian smearing of 0.05 eV, the Γ point, and the Coulomb kernel cut off across the vacuum. The PAW files are O, Si_GW, H and C. Each energy is the difference of two self-consistent total energies, with and without the hole (ΔSCF). The hole is spherical and has no spin, and the rest of the core is frozen. The runs have no spin. The electron leaves the slab. Our own classical correction turns the thin slab, with a hole in every cell, into a thick solid with one hole. It treats the hole as a charge in a layered dielectric (after Komsa and Pasquarello, Phys. Rev. Lett. 110, 095505, 2013), whose permittivity is the slab's own answer to a field in r²SCAN. With a hole the bands' fillings are held, with few or no empty bands, so VASP's warnings of too few bands and of their order are expected. The energy is minimised until a step gains under 3 meV, or for at most 16 steps (twice, if those still gain over 30), in PBEsol from the ground state's orbitals, and then in each other functional from the last one's. That aims at the state which grows out of the ground state, though where the hole pulls an empty level down, electrons can drift into it. Charges are Bader's, from critic2, and count the hole's own. They're only a rough guide to a shift, since a hole makes its atom's basin swell, and the border between two atoms of one element moves easily. So a species' gain of Bader electrons overstates what the hole draws from the slab, most of all where its atom is bonded to the surface. A bond here is a distance within about 0.4 Å of the sum of two covalent radii.", "scale": "The calculation gives only differences, so each functional is made to match one measured line of each element, which no shift depends on: O 1s at 539.9 eV in H2O gas (as given by Ozaki et al., 2016); Si 2p3/2 at 107.1 eV in SiH4 gas (our estimate from the 107.3 eV that Ozaki et al., 2016 give for Si 2p, which we take for the doublet's centre); C 1s at 290.84 eV in CH4 gas (as given by Wang and Chong, 2025).", "known_errors": "Our lab check was on OH, water and small molecules on oxides, half of them on TiO₂. r²SCAN missed 14 measured shifts between two lines of one element in one sample by 0.30 eV on average, or 11% of their mean size (HSE06 by 0.31 eV and PBEsol by 0.29 eV), and by 1.1 at most, and had the right sign in 14 of the 14 of 0.2 eV or more. It missed 4 distances between lines of unlike elements by 0.34 eV on average, or 0.16% (HSE06 by 0.26 eV and PBEsol by 0.53 eV), and by 0.5 at most. That met our own marks. It had no case like this one, with such a species on this sort of substrate, so these values' errors may be larger. On the molecules by which we chose the PAW files, r²SCAN's shifts differed on average from those of all-electron PySCF, whose whole core relaxes, by 0.03 eV for O (2%; 8 molecules; 0.05 eV in the final-state part alone), 0.18 eV for Si (7%; 6 molecules; 0.11 eV in the final-state part alone) and 0.05 eV for C (1%; 10 molecules; 0.03 eV in the final-state part alone). In tests on a few insulators and semiconductors, a line moved by 0.03 eV on average and 0.16 at most with the holes twice as far apart, at the same coverage (21 holes, in PBEsol); by 0.03 eV on average and 0.10 at most with a thicker slab (9 holes, in PBEsol); by 0.01 eV on average and 0.08 at most with a finer k-mesh (15 holes, in PBEsol); by 0.03 eV on average and 0.13 at most with a cutoff of 600 eV and exact projectors (9 holes, in r²SCAN). Between our thin slabs of one compound, the distance of the substrate's own lines from each other varies by up to about 0.4 eV (0.7 in SrTiO₃). No shift of a surface species from a free molecule was checked against measurements, and such a one also has the error of the face's vacuum level. The lines are for this coverage, and include the field of the species in the other cells. In three PBEsol tests outside metals, a quarter of the coverage moved a line by 0.14 to 0.37 eV, or 14 to 27% of the species' change to the vacuum level. A line also depends on its structure: bonds 0.02 Å shorter moved one molecule's Hf 4f by 0.22 eV.", "substrate": {"about": "Its own lines are of a hole on one atom near the clean slab's middle, which is only 7 Å under its outermost atoms, moved by their initial-state shifts to the mean of that element's atoms there.", "binding_energy_eV": {"Si 2p3/2": {"r²SCAN": 107.84, "HSE06": 107.87, "PBEsol": 107.58}, "O 1s": {"r²SCAN": 537.27, "HSE06": 537.23, "PBEsol": 537.22}}, "electronic_permittivity_in_the_slab's_middle_in_r²SCAN": 2.2, "change_of_the_vacuum_level_from_the_clean_face's_in_r²SCAN_eV": -0.19}, "lines": [{"line": "O 1s", "atom": "O1", "which_is": "O, bonded to C and Si of the surface", "atoms_like_it_with_itself": 1, "bond_lengths_ang": {"surface C": [1.43], "surface Si": [1.66]}, "hydrogen_bonds": ["accepted from O, 1.68 Å from the H"], "height_over_the_clean_face's_outermost_heavy_atom_ang": -2.1, "binding_energy_eV": {"r²SCAN": 537.37, "HSE06": 537.33, "PBEsol": 537.43}, "shifts": [{"from": "the substrate's own line", "eV": {"r²SCAN": 0.1, "HSE06": 0.1, "PBEsol": 0.21}, "initial-state_part_in_r²SCAN_eV": 0.18, "final-state_part_in_r²SCAN_eV": -0.08}, {"from": "free H2O's O bonded to 2 H", "eV": {"r²SCAN": -2.53, "HSE06": -2.57, "PBEsol": -2.47}, "initial-state_part_in_r²SCAN_eV": 0.12, "final-state_part_in_r²SCAN_eV": -2.65}], "in_r²SCAN": {"bader_charge_without_and_with_the_hole_e": [-1.39, -0.79], "species'_gain_of_bader_electrons_with_the_hole": 0.41, "correction_for_the_hole's_images_already_included_eV": 2.16}}, {"line": "Si 2p3/2", "atom": "Si2", "which_is": "surface Si bonded to O and 2 C, and to O of the species", "atoms_like_it_with_itself": 1, "bond_lengths_ang": {"O": [1.63], "C": [1.85, 1.85], "species O": [1.66]}, "height_over_the_clean_face's_outermost_heavy_atom_ang": -1.5, "binding_energy_eV": {"r²SCAN": 106.64, "HSE06": 106.67, "PBEsol": 106.53}, "shifts": [{"from": "the substrate's own line", "eV": {"r²SCAN": -1.2, "HSE06": -1.2, "PBEsol": -1.05}, "initial-state_part_in_r²SCAN_eV": -1.05, "final-state_part_in_r²SCAN_eV": -0.15}], "in_r²SCAN": {"bader_charge_without_and_with_the_hole_e": [3.01, 2.61], "correction_for_the_hole's_images_already_included_eV": 2.18}}, {"line": "C 1s", "atom": "C3", "which_is": "surface C bonded to 3 H, and to O of the species", "atoms_like_it_with_itself": 1, "bond_lengths_ang": {"H": [1.09, 1.09, 1.09], "species O": [1.43]}, "height_over_the_clean_face's_outermost_heavy_atom_ang": -1.5, "binding_energy_eV": {"r²SCAN": 291.44, "HSE06": 291.46, "PBEsol": 291.33}, "in_r²SCAN": {"bader_charge_without_and_with_the_hole_e": [0.48, -0.59], "correction_for_the_hole's_images_already_included_eV": 2.17}}], "agreement_of_the_functionals": {"shifts_whose_sign_they_agree_on": 2, "shifts_whose_sign_they_disagree_on": 0, "other_shifts_within_0.1_eV_of_zero_in_one_or_more": 1, "their_mean_span": "0.12 eV, or 9% of the shifts' mean size"}, "clean_face's_top_atoms'_binding_energies_in_r²SCAN_eV": ["C bonded to 3 H and Si, 0.0 Å deep: 289.00", "Si bonded to O and 3 C, 1.4 Å deep: 105.70", "O bonded to H and Si, 3.3 Å deep: 537.76", "Si bonded to 4 O, 4.9 Å deep: 107.86", "O bonded to 2 Si, 2.7 Å deep: 536.72", "C bonded to 3 H and Si, 0.8 Å deep: 288.84", "C bonded to 3 H and Si, 1.9 Å deep: 288.60", "Si bonded to 4 O, 4.3 Å deep: 107.73"], "structure": {"about": "In Å, with z along the outward normal. The atoms with lines are numbered, and the rest of the species and the slab's nearest atoms follow.", "cell_ang": [[12.857, 0.0, 0.0], [-2.052, 12.692, 0.0], [0.0, 0.0, 23.0]], "atoms": ["O1 0.00 0.00 0.00", "Si2 0.45 1.49 0.58", "C3 -1.03 -0.80 0.57", "H -0.90 -0.91 1.65", "H -2.01 -0.36 0.36", "H -0.98 -1.79 0.12", "O 1.31 2.13 -0.65", "H 0.99 -1.05 -0.86", "C 1.55 1.30 2.05", "C -1.02 2.51 1.06", "H 1.92 2.28 2.37", "H 0.99 0.88 2.89", "H -0.75 3.16 1.90", "H -1.84 1.88 1.39", "H 2.41 0.66 1.86", "H -1.38 3.13 0.24", "O 1.53 -1.79 -1.21", "H -3.38 -2.26 1.19", "H -2.22 -3.53 1.59", "Si 1.54 2.54 -2.19", "O -1.60 -0.54 -2.68", "O -2.56 1.46 -1.31", "H 3.71 1.50 -0.03", "H 0.47 4.83 0.67", "C -3.27 -3.24 1.67"]}, "run_times": ["the ground state of a slab in VASP, in PBEsol and then r²SCAN and then HSE06, with its answer to a field (161 atoms): 2,021 s on 16 vCPUs (AMD EPYC).", "a core hole of a slab in VASP, in PBEsol and then r²SCAN and then HSE06, 3 runs (161 atoms): 647 to 1,061 s each on 16 vCPUs (AMD EPYC, Intel Xeon)."]}